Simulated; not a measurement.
{"material": "A free film of monoclinic (P2₁/c) ZrO2 with (010) faces, 6 layers of cations thick, at its crystal's own lattice, bare", "series": ["A free film of ZrO2, about 1.5 nm thick, at its crystal's own lattice, bare. What changes is the phase and its face.", "A free film of ZrO2 with faces that come from the fluorite cube's {100}, 6 layers of cations thick, at its crystal's own lattice, bare. What changes is the phase and its face.", "A free film of a compound in the phase monoclinic (P2₁/c) with (010) faces, 6 layers of cations thick, at its crystal's own lattice, bare. What changes is the compound.", "A free film of monoclinic (P2₁/c) ZrO2 with (010) faces, at its crystal's own lattice, bare. What changes is the thickness.", "A free film of monoclinic (P2₁/c) ZrO2 with (010) faces, 6 layers of cations thick, bare. What changes is the strain.", "A free film of monoclinic (P2₁/c) ZrO2 with (010) faces, 6 layers of cations thick, at its crystal's own lattice, with both faces ended alike. What changes is the ending.", "A free film of monoclinic (P2₁/c) ZrO2 with (010) faces, 6 layers of cations thick, at its crystal's own lattice, bare. What changes is the cell, in which a larger one allows more reconstructions."], "method": "Plane-wave PAW DFT in VASP 6.6.1, with static nuclei and a 600 eV cutoff, on a neutral periodic film of Zr12O24 with 14 Å of vacuum and a dipole correction. It was cut from the crystal's r²SCAN+rVV10 structure (indexed on a cell of 5.130, 5.234 and 5.291 Å at 90.0°, 99.1° and 90.0°), with a face of 5.130 × 5.291 Å at 80.9°. Energies are on a 2×2 k-mesh that is shifted off Γ. Levels are on a 2×2 one with Γ, which can miss a band's edge, and so are HSE06's energies, as differences from r²SCAN+rVV10's. One-shot HSE06 is HSE06's energy and levels on r²SCAN+rVV10's orbitals, without self-consistency. There is no vibrational energy, substrate or electrode. The learned potential PET-MAD, with an electrostatic term of ours, relaxed 163 arrangements of a face on 1 cut between the layers of cations, with the inside held, and then 10 whole films. It also relaxed 15 starts made from the forms that like films take at another thickness or strain, in a smaller cell or in a like compound. With steps from PET-MAD, r²SCAN+rVV10 relaxed 1 structure. No larger cell was searched, and no other phase unless this film or a like one fell into it. Every atom was free, with no symmetry. The other functionals' values are single points on that structure and on its crystal's. By our own marks, a film keeps its phase if at most a twentieth of its middle layers' bonds break, as few are new, and as vectors they lie within 0.42 Å of the crystal's on average. A bond that moves by over 1.2 Å counts as broken.", "known_errors": ["r²SCAN+rVV10's bare surface energies, as means over Wulff shapes, against 17 measured on oxides, nearly all by calorimetry on powders: 28% off on average (our mark is 25%), and 7 are too large in size; the changes between them are 79% off (mark 50%), and 37 of 49 go the right way. This missed our marks. The measurements disagree too: monoclinic ZrO2 has 3.45 J/m² by its heat of solution (Radha et al., 2009), and 1.93 by that of adsorbing water (Drazin and Castro, 2015).", "r²SCAN+rVV10's shifts of the outer atoms, against 18 from diffraction on TiO2, Al2O3, MgO and ZnO: 64% off on average (our mark is 40%), and 12 are too large in size; 16 of 18 have the right sign. This missed our marks.", "The crystals' ionisation energies in HSE06, one-shot or self-consistent, against 9 from photoemission on oxides and GaN: 7% off on average (our mark is 10%), and 3 are too large in size; the changes between them are 71% off (mark 50%), and 24 of 27 go the right way. This missed our marks.", "A search with twice the effort, from another seed, found a lower form, by over 0.02 J/m², in 0 of 40 bare films that keep their phase. The largest gain was 0.00 J/m², or 0% of their mean surface energy.", "The records give the forms so found, but a film with no such start may have missed as much.", "In PBEsol, Quantum ESPRESSO's energies for each area differ from VASP's by 1.1% on average, in 82 of our bare films.", "On average over the 319 of our bare ZrO2 films that had both, one-shot HSE06 differs from self-consistent HSE06 by 0.2% in the energy for each area, +0.05 eV (+0.6%) in the ionisation energy and +0.12 eV (+2.4%) in the gap."], "thickness_at_the_crystal's_density_nm": 1.57, "r²SCAN+rVV10_phase": "Of the 42 bonds that its middle has as cut, it has broken 2, and it has made 0 new. As vectors they lie 0.29 Å from the crystal's. The coordination there is 6.5. So it keeps its phase.", "energies": {"about": "The film's energy over that of its crystal, for the area of its two faces, so it's their mean.", "surface_energy_J_per_m2": {"r²SCAN+rVV10": 1.602, "r²SCAN": 1.388, "PBEsol": 1.331, "LDA": 1.58, "one-shot HSE06": 1.295, "HSE06": 1.296, "spread_as_percent_of_the_main_value": 19}, "the_compound's_usual_phase": "monoclinic (P2₁/c)", "the_film's_energy_over_that_phase's_crystal_meV_per_cation": {"r²SCAN+rVV10": 446.6, "r²SCAN": 386.9, "PBEsol": 371.0, "LDA": 440.5, "one-shot HSE06": 361.1, "HSE06": 361.4}}, "r²SCAN+rVV10_stress": {"about": "The film's stress beyond its crystal's, as the mean of its two faces. It's positive where a face would shrink, and x is along the cell's first axis.", "surface_stress_N_per_m": {"xx": 0.86, "yy": 4.61, "xy": 0.49}}, "levels_eV": {"the_top's_vacuum_over_the_bottom's": {"r²SCAN+rVV10": 0.0, "r²SCAN": 0.0, "PBEsol": 0.0, "LDA": 0.0, "HSE06": 0.0}, "about_the_edges": "Against the vacuum beside each face. The film's own edges are its last filled and first empty levels, wherever in the film they lie. The crystal's edges are those of the bulk, placed by the mean potential at the middle layers' cations, so they leave out surface states and confinement.", "the_film's_own_edges": {"r²SCAN+rVV10": {"top": {"ionisation_energy": 8.17, "electron_affinity": 4.15}, "bottom": {"ionisation_energy": 8.17, "electron_affinity": 4.15}, "gap": 4.01}, "one-shot HSE06": {"top": {"ionisation_energy": 8.91, "electron_affinity": 3.69}, "bottom": {"ionisation_energy": 8.91, "electron_affinity": 3.69}, "gap": 5.22}, "HSE06": {"top": {"ionisation_energy": 8.92, "electron_affinity": 3.8}, "bottom": {"ionisation_energy": 8.92, "electron_affinity": 3.8}, "gap": 5.13}}, "the_crystal's_edges": {"r²SCAN+rVV10": {"top": {"ionisation_energy": 8.08, "electron_affinity": 3.94}, "bottom": {"ionisation_energy": 8.08, "electron_affinity": 3.94}, "gap": 4.14}, "one-shot HSE06": {"top": {"ionisation_energy": 8.81, "electron_affinity": 3.5}, "bottom": {"ionisation_energy": 8.81, "electron_affinity": 3.5}, "gap": 5.31}, "HSE06": {"top": {"ionisation_energy": 8.83, "electron_affinity": 3.61}, "bottom": {"ionisation_energy": 8.83, "electron_affinity": 3.61}, "gap": 5.22}}}, "r²SCAN+rVV10_structure": {"about": "Coordinations are Hoppe's effective ones, with their weighted bond lengths. An anion's charge is Bader's, with its hydrogens'. A face's anions are those down to 1.2 Å under its outer layer of cations.", "space_group_within_0.05_A": "Pc", "its_cut_leaves_two_like_faces": true, "the_crystal": {"coordination": 6.7, "bond_A": 2.143, "bader_charge_e": 2.67, "anions": ["4 O on 3 cations at 2.10 Å, -1.31 e", "4 O on 4 cations at 2.21 Å, -1.36 e"]}, "layers_of_cations_from_the_top": {"coordination": [5.2, 6.4, 6.5, 6.5, 6.4, 5.2], "bond_A": [2.092, 2.145, 2.136, 2.136, 2.145, 2.092], "bader_charge_e": [2.62, 2.66, 2.67, 2.67, 2.66, 2.62]}, "spacings_between_them_A": [2.41, 2.668, 2.598, 2.668, 2.409], "their_changes_from_the_crystal's_percent": [-7.9, 2.0, -0.7, 2.0, -7.9], "each_face's_anions_and_any_foreign_ones_inside": {"top": ["2 O on 2 cations at 1.99 Å, -1.24 e", "2 O on 4 cations at 2.24 Å, -1.38 e"], "bottom": ["2 O on 2 cations at 1.99 Å, -1.24 e", "2 O on 4 cations at 2.24 Å, -1.38 e"]}, "cell_A": [[5.13, 0.0, 0.0], [0.84, 5.224, 0.0], [0.0, 0.0, 28.9]], "fractional_positions": {"O": "0.5033 0.5022 0.7570; 0.0051 0.9980 0.7568; 0.0047 0.5024 0.6935; 0.5041 0.9982 0.6922; 0.5142 0.4945 0.6668; 0.9997 0.0175 0.6654; 0.1016 0.6122 0.6055; 0.5410 0.0253 0.5977; 0.6115 0.5428 0.5801; 0.0644 0.1452 0.5779; 0.9379 0.8493 0.5156; 0.4482 0.0358 0.5031; 0.4481 0.5358 0.4969; 0.9379 0.3493 0.4844; 0.0643 0.6452 0.4221; 0.6115 0.0427 0.4199; 0.5410 0.5253 0.4023; 0.1015 0.1122 0.3945; 0.9995 0.5175 0.3346; 0.5140 0.9945 0.3332; 0.5039 0.4981 0.3078; 0.0044 0.0023 0.3065; 0.0047 0.4976 0.2432; 0.5028 0.0018 0.2430", "Zr": "0.7538 0.2488 0.7207; 0.2558 0.7510 0.7206; 0.7528 0.7400 0.6377; 0.2471 0.2587 0.6368; 0.2872 0.8006 0.5524; 0.7318 0.2323 0.5374; 0.7318 0.7322 0.4626; 0.2871 0.3006 0.4475; 0.2469 0.7586 0.3632; 0.7527 0.2399 0.3623; 0.2556 0.2509 0.2794; 0.7536 0.7486 0.2793"}}, "run_times": ["a crystal's r²SCAN+rVV10 relaxation in VASP, with steps from PET-MAD, 10 runs (12 to 24 atoms): 274 to 1,537 s each on 16 vCPUs (AMD EPYC, Intel Xeon).", "a search of the faces with the learned potential PET-MAD, 2 runs (36 atoms): 97 to 183 s each on 16 vCPUs (AMD EPYC, Intel Xeon).", "a film's r²SCAN+rVV10 relaxation in VASP, with steps from PET-MAD (36 atoms): 477 s on 16 vCPUs (AMD EPYC).", "relaxations with the learned potential PET-MAD, 2 runs (36 atoms): 33 to 37 s each on 8 vCPUs (AMD EPYC).", "a film's single points in VASP, in r²SCAN+rVV10, r²SCAN, PBEsol and the LDA, with Bader's charges by critic2 (36 atoms): 552 s on 16 vCPUs (AMD EPYC).", "a film's one-shot HSE06 single point in VASP, after one in r²SCAN+rVV10 (36 atoms): 327 s on 16 vCPUs (AMD EPYC).", "a film's HSE06 single point in VASP, after one in r²SCAN+rVV10 (36 atoms): 2,090 s on 32 vCPUs (AMD EPYC).", "a crystal's single points in VASP, in r²SCAN+rVV10, r²SCAN, PBEsol and the LDA, with Bader's charges by critic2 (12 atoms): 173 s on 8 vCPUs (AMD EPYC).", "a crystal's one-shot HSE06 single point in VASP, after one in r²SCAN+rVV10, 2 runs (12 atoms): 112 to 197 s each on 8 vCPUs (AMD EPYC).", "a crystal's HSE06 single point in VASP, after one in r²SCAN+rVV10 (12 atoms): 1,066 s on 16 vCPUs (AMD EPYC).", "a crystal's single points in VASP, in r²SCAN+rVV10, r²SCAN, PBEsol and the LDA, with Bader's charges by critic2 (12 atoms): 179 s on 16 vCPUs (AMD EPYC).", "a crystal's HSE06 single point in VASP, after one in r²SCAN+rVV10 (12 atoms): 1,148 s on 32 vCPUs (AMD EPYC).", "a crystal's r²SCAN+rVV10 relaxation in VASP, with steps from PET-MAD, 2 runs (12 atoms): 330 to 446 s each on 8 vCPUs (Intel Xeon)."]}